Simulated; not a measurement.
{"formula": "Sc4SeS5", "space_group": "C2/m", "property": "point defect", "of": {"defect": "interstitial S"}, "method": {"name": "HSE06 supercell at one k-point, with the atoms held where r²SCAN left them after a search in PBEsol, and corrected for its size", "program": "VASP 6.6.1, with our DFT code for the band gap and the permittivities, and pydefect 0.10.1 for the correction"}, "notes": ["Charges from 0 to −2 were calculated, in a supercell of 50 atoms whose images lie 9.8 Å apart. There, at one mean-value k-point, away from Γ, VASP relaxed eight defect structures with PBEsol, and then, with r²SCAN, the best at each charge that the defect held. A relaxation stops, often at its first step in the second functional, once it is predicted to gain under 4 meV more in the first or 8 meV in the second, and that gain is counted. One that runs out of steps may have up to 50 meV left. The size correction (after Kumagai and Oba) uses a static permittivity of 14 to 21 by axis, from our DFT code's perturbation theory with r²SCAN. That functional gives this crystal a direct gap of only 0.44 eV, so the permittivity is a rough one, from a coarse k-mesh that avoids the points of high symmetry.", "VASP then ran HSE06 on one of the defect's structures and on the perfect cell, with the atoms held. Those are the states that were stable in r²SCAN or might become so, and the hybrid hasn't tested any other charge. The valence-band top is the perfect cell's highest level, moved by r²SCAN's step from its k-point to the true top, and the gap of 1.0 eV is HSE06's by our DFT code.", "Only its likeliest places were calculated, so a lower one may have been missed. Only the nearest neighbours are listed, so longer bonds may be left out."], "caution": "The crystal's structure or ground state is in some doubt; see the notes after the results.", "values": {"host_band_gap_eV": 0.99, "stable_charges": [0], "further_charges_may_be_stable": true, "transition_levels": []}, "structure": {"cell": {"a": 16.132, "b": 3.732, "c": 7.65, "beta": 105.49}, "sites": [["Sc", "4i", 0.1809, 0, 0.1175], ["Sc", "4i", 0.495, 0, 0.7297], ["Se", "2a", 0, 0, 0], ["S", "2c", 0, 0, 0.5], ["S", "4i", 0.3386, 0, 0.1343], ["S", "4i", 0.3379, 0, 0.674]], "relaxed_in": "r²SCAN", "starting_structure": "a calculated one from the Alexandria database"}, "ground_state": {"method": "r²SCAN", "program": "our DFT code", "energy_above_hull_meV_per_atom": 95, "magnetic_order": "none"}, "notes_on_the_results": {"notes": ["The defect is neutral at every Fermi level, with no level found in the gap. No positive state was found to be stable in the gap. No negative state was found to be stable in the gap.", "Counting from the valence-band top, the study from r²SCAN's energies, in the same gap, has no level in the gap.", "At a charge of 0, it has 1 S at 2.13 Å and 1 Sc at 2.47 Å, and one S atom has moved 1.1 Å away from it.", "No run was made at a positive charge, since the search stops where PBEsol shows no level of the defect's own for more holes, so such a state isn't ruled out.", "The remaining notes are on the crystal's structure and ground state.", "In r²SCAN, a gap as narrow as this crystal's is often half the real one, or less."], "on_the_method": {"known_error": "This sort of defect wasn't checked systematically, but donors' levels deeper than 0.1 eV were 0.3 eV from measured ones on average, and anion vacancies' 0.5 eV."}}, "run_times": {"this_property": ["Our DFT code, r²SCAN single point (10 atoms, 36 k-points): 7 s on 4 vCPUs (AMD EPYC).", "Our DFT code, HSE06 single point with band energies (10 atoms, 80 k-points, bands at 2 k-points): 2.3 min on 16 vCPUs (AMD EPYC).", "Our DFT code, r²SCAN single point with band energies (10 atoms, 96 k-points, bands at 4 k-points): 12 s on 4 vCPUs (AMD EPYC).", "Our DFT code, r²SCAN DFPT permittivity and Born charges with their ground state (10 atoms, 36 k-points): 82 s on 16 vCPUs (AMD EPYC).", "Our DFT code, r²SCAN DFPT Γ-point phonons with their ground state (10 atoms, 36 k-points): 5.0 min on 16 vCPUs (AMD EPYC).", "pydefect, finite-size charge corrections, 3 runs: 2 to 3 s each on 4 vCPUs (AMD EPYC), summing to 7 s.", "Its runs, timed or not, include those on the perfect crystal, and the semilocal search for the defect's structures."]}}